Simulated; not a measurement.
{"material": "amorphous HfSiO₄", "defect": "Ge in place of Hf", "method": "These results are calculated by density functional theory, in the hybrid HSE06 unless a key names another functional. The film is modelled by 6 periodic cells, with no surface, which were chosen from 8 for a low energy, a wide gap and few dangling bonds. First the learned potential PET-MAD-S 1.6 quenched them from the melt at about 70 K/ps, with springs to keep hot anions from pairing. r²SCAN then aged each by keeping whichever of over 100 local disturbances lowered it, and r²SCAN+rVV10 relaxed it to zero stress. Plain r²SCAN then relaxed its atoms once more. Each site is a random Hf atom of a cell. The film only relaxes about the defect, and isn't melted or annealed with it, so an impurity that was there during growth may be bonded otherwise. Our plane-wave PAW DFT code relaxed each charge at fixed volume and spin, first in r²SCAN (500 eV) from distorted starts and from the neighbouring charges' structures, and then in HSE06 (450 eV) from the best of those, at Γ. Spin–orbit coupling and zero-point motion are left out. Charged cells have Kumagai and Oba's correction, and vertical levels that of Gake et al., both in our own code, with the film's dielectric constants from perturbation theory in r²SCAN, at Γ in one to three of its cells.", "known_error": "In our tests, mostly on vacancies, H and main-group guests in oxides and nitrides, a site's thermodynamic level in HSE06 moved by 0.05 eV in VASP at the same structures (root mean square), by 0.2 in a cell four times as large, and by 0.2 with 60% more starts, which moved a mean of six sites by 0.1. Most hardly moved, and a few by 1 eV or more. Those starts moved HSE06's vertical levels by 0.4 eV, and formation energies in both HSE06 and r²SCAN by 0.2, apart from two sites in Si₃N₄. Where we compared them, HSE06's gaps of such cells lay from about 1.5 eV under measured ones (SiO₂ and AlN) to about 1 over (Nb₂O₅), so whether a level near an edge is in a real film's gap isn't settled.", "check_against_measurements": "In HSE06, eleven vertical levels in amorphous oxides were 0.9 eV from measured absorption, photoemission and detrapping energies (root mean square), which misses our bar of 0.6, though an absorption also has the attraction that these leave out. The error in a change was 1.2 eV, against 2.1 for predicting none. HSE06's thermodynamic levels in two silicate glasses failed against redox potentials in melts: under 80% of pairs were in order, and changes were worse than predicting none. A melt compensates each charge and these cells don't, and the errors follow the defect's charge, by about 1 eV for each unit.", "definitions": "A level is the Fermi level at which two relaxed charges are equal in energy, whatever barrier lies between them. A vertical level keeps the atoms of its first charge, and has no attraction between electron and hole. Each method's edges are its own highest filled and lowest empty levels of the same cell with nothing added. They can be tail states, and they and the film's own traps can lie on the miscoordinated atoms that a fast quench leaves. U is the level at which a charge gains an electron less that at which it loses one. It is given only at sites where every carrier is on or beside the defect, and the spin on the Ge changes in both steps with no bond between anions made or broken, so its mean needn't be the difference of the mean levels. A carrier counts as spread if under about half of it lies in a sphere of 15 atoms' volume. So small a cell can't hold a shallow, hydrogen-like state. A state with no unpaired electron is spin-restricted. Each method has its own state of each charge, which is the lowest that it found, except that one with a spread carrier has to be 0.7 eV lower to count, and one with a carrier trapped elsewhere 0.5 eV. Charges that weren't tried can be lower, as the film itself can trap further carriers. A bond is any contact within 0.45 Å of the covalent radii's sum that no third atom bridges at over 80°. Formation energies have the Fermi level at the method's own valence edge, and exchange atoms with Ge and hcp Hf. They leave out what the glass itself gained, where undoing the defect shows a gain. If the Ge held all the change, its formal valence would be the charge plus 4.", "charges_tried": ["+1", "0", "−1", "−2"], "sites": 6, "levels": [{"charges": "+1/0", "above_valence_edge_in_hse06_ev": {"mean": 0.67, "standard_deviation": 0.25, "sites": 6}, "below_conduction_edge_in_hse06_ev": {"mean": 5.27, "standard_deviation": 0.29, "sites": 6}, "above_valence_edge_by_site_in_hse06_ev": [0.67, 0.88, 0.28, 0.8, 0.5, 0.9], "above_valence_edge_where_all_carriers_are_on_or_beside_the_defect_in_hse06_ev": {"mean": 0.39, "standard_deviation": 0.16, "sites": 2}, "above_valence_edge_in_r2scan_ev": {"mean": 0.03, "standard_deviation": 0.22, "sites": 6}, "notes_on_hse06": ["At 4 of the 6 sites a carrier lies mainly on the film's atoms beyond the defect's first neighbours at charge +1, in a trap that the film has anyway or that the defect made.", "At 2 of the 6 sites the spin changes on the atoms beside the Ge, and hardly on the Ge itself."]}, {"charges": "0/−1", "above_valence_edge_in_hse06_ev": {"mean": 4.06, "standard_deviation": 0.38, "sites": 6}, "below_conduction_edge_in_hse06_ev": {"mean": 1.88, "standard_deviation": 0.44, "sites": 6}, "above_valence_edge_by_site_in_hse06_ev": [4.28, 3.57, 3.98, 3.81, 4.04, 4.67], "above_valence_edge_in_r2scan_ev": {"mean": 3.15, "standard_deviation": 0.39, "sites": 6}}, {"charges": "−1/−2", "above_valence_edge_in_hse06_ev": {"mean": 3.4, "standard_deviation": 0.42, "sites": 6}, "below_conduction_edge_in_hse06_ev": {"mean": 2.54, "standard_deviation": 0.45, "sites": 6}, "above_valence_edge_by_site_in_hse06_ev": [3.4, 2.76, 3.68, 3.46, 3.13, 3.96], "above_valence_edge_in_r2scan_ev": {"mean": 2.59, "standard_deviation": 0.41, "sites": 6}}, {"charges": "0/−2", "above_valence_edge_in_hse06_ev": {"mean": 3.73, "standard_deviation": 0.38, "sites": 6}, "below_conduction_edge_in_hse06_ev": {"mean": 2.21, "standard_deviation": 0.43, "sites": 6}, "above_valence_edge_by_site_in_hse06_ev": [3.84, 3.17, 3.83, 3.64, 3.59, 4.32], "above_valence_edge_in_r2scan_ev": {"mean": 2.87, "standard_deviation": 0.38, "sites": 6}}], "vertical_levels": [{"from_charge": "+1", "to_charge": "0", "above_valence_edge_in_hse06_ev": {"mean": 2.11, "standard_deviation": 0.09, "sites": 2}, "below_conduction_edge_in_hse06_ev": {"mean": 3.87, "standard_deviation": 0.0, "sites": 2}, "above_valence_edge_by_site_in_hse06_ev": [null, null, 2.17, null, 2.05, null], "notes_on_hse06": ["At 4 of the 6 sites there is no value, as a carrier lay away from the defect, the orbital nearest the gap wasn't the defect's, the changed state wasn't found on it, or a calculation failed. The mean leaves such sites out."]}, {"from_charge": "0", "to_charge": "−1", "above_valence_edge_in_hse06_ev": {"mean": 6.03, "standard_deviation": 0.12, "sites": 3}, "below_conduction_edge_in_hse06_ev": {"mean": -0.07, "standard_deviation": 0.09, "sites": 3}, "above_valence_edge_by_site_in_hse06_ev": [null, null, 6.14, 5.91, 6.06, null], "notes_on_hse06": ["At 3 of the 6 sites there is no value, as a carrier lay away from the defect, the orbital nearest the gap wasn't the defect's, the changed state wasn't found on it, or a calculation failed. The mean leaves such sites out.", "At 2 of the 6 sites it lies within the conduction band."]}, {"from_charge": "−1", "to_charge": "0", "above_valence_edge_in_hse06_ev": {"mean": 1.75, "standard_deviation": 0.42, "sites": 6}, "below_conduction_edge_in_hse06_ev": {"mean": 4.19, "standard_deviation": 0.47, "sites": 6}, "above_valence_edge_by_site_in_hse06_ev": [2.08, 1.01, 1.9, 1.6, 1.75, 2.18]}, {"from_charge": "−1", "to_charge": "−2", "above_valence_edge_in_hse06_ev": {"mean": 5.21, "standard_deviation": 0.39, "sites": 6}, "below_conduction_edge_in_hse06_ev": {"mean": 0.73, "standard_deviation": 0.43, "sites": 6}, "above_valence_edge_by_site_in_hse06_ev": [5.28, 4.77, 5.5, 4.91, 4.99, 5.8]}, {"from_charge": "−2", "to_charge": "−1", "above_valence_edge_in_hse06_ev": {"mean": 1.51, "standard_deviation": 0.68, "sites": 6}, "below_conduction_edge_in_hse06_ev": {"mean": 4.42, "standard_deviation": 0.72, "sites": 6}, "above_valence_edge_by_site_in_hse06_ev": [1.51, 0.31, 1.63, 2.07, 1.32, 2.24]}], "u_by_charge_in_hse06_ev": {"−1": {"mean": -0.66, "standard_deviation": 0.27, "sites": 6}}, "states_in_hse06": [{"charge": "+1", "sites_by_where_its_carriers_lie": {"some trapped elsewhere in the film": 4, "on or beside the defect": 2}, "sites_where_it_is_the_lowest_of_the_charges_tried_somewhere_in_the_gap": 6, "sites_by_unpaired_electrons": {"1": 6}, "sites_by_element_with_most_spin": {"O": 6}, "the_guests_spin_and_bonds_are_of": "the 2 of these sites with no carrier elsewhere", "spin_on_the_added_Ge_where_the_state_has_unpaired_electrons": {"mean": 0.0, "standard_deviation": 0.0, "sites": 2}, "bonds_of_the_added_Ge": {"O": {"mean_number": 4.5, "mean_length_angstrom": 1.83}}, "formation_energy_in_r2scan_ev": {"mean": 6.41, "standard_deviation": 0.37, "sites": 6}}, {"charge": "0", "sites_where_it_is_the_lowest_of_the_charges_tried_somewhere_in_the_gap": 6, "sites_by_unpaired_electrons": {"0": 6}, "bonds_of_the_added_Ge": {"O": {"mean_number": 4.5, "mean_length_angstrom": 1.82}}, "formation_energy_in_r2scan_ev": {"mean": 6.43, "standard_deviation": 0.43, "sites": 6}}, {"charge": "−1", "sites_by_where_its_carriers_lie": {"on or beside the defect": 6}, "sites_where_it_is_the_lowest_of_the_charges_tried_somewhere_in_the_gap": 0, "sites_by_unpaired_electrons": {"1": 6}, "sites_by_element_with_most_spin": {"Ge": 6}, "spin_on_the_added_Ge_where_the_state_has_unpaired_electrons": {"mean": 0.5, "standard_deviation": 0.03, "sites": 6}, "bonds_of_the_added_Ge": {"O": {"mean_number": 3.7, "mean_length_angstrom": 1.9}}, "formation_energy_in_r2scan_ev": {"mean": 9.59, "standard_deviation": 0.33, "sites": 6}}, {"charge": "−2", "sites_by_where_its_carriers_lie": {"on or beside the defect": 6}, "sites_where_it_is_the_lowest_of_the_charges_tried_somewhere_in_the_gap": 6, "sites_by_unpaired_electrons": {"0": 6}, "bonds_of_the_added_Ge": {"O": {"mean_number": 2.7, "mean_length_angstrom": 1.96}, "Hf": {"mean_number": 0.2, "mean_length_angstrom": 2.99}}, "formation_energy_in_r2scan_ev": {"mean": 12.18, "standard_deviation": 0.53, "sites": 6}}], "film": {"cells": 6, "atoms_in_a_cell": {"Hf": 18, "O": 72, "Si": 18}, "atoms_of_all_its_cells_by_number_of_bonds_in_r2scan": {"Hf": {"5": 20, "6": 59, "7": 25, "8": 4}, "O": {"2": 219, "3": 196, "4": 17}, "Si": {"4": 107, "5": 1}}, "density_in_r2scan_rvv10_g_per_cm3": 5.42, "static_dielectric_constant_in_r2scan": 9.19, "electronic_dielectric_constant_in_r2scan": 3.09, "gap_in_hse06_ev": 5.94, "gap_in_r2scan_ev": 4.77, "cells_found_to_trap_one_hole_stably_with_nothing_added_in_hse06": "6 of 6", "level_of_that_hole_above_valence_edge_in_hse06_ev": {"mean": 0.82, "standard_deviation": 0.19, "sites": 6}, "cells_found_to_trap_one_electron_stably_with_nothing_added_in_hse06": "6 of 6", "level_of_that_electron_above_valence_edge_in_hse06_ev": {"mean": 5.36, "standard_deviation": 0.13, "sites": 6}}, "run_times": ["a batch of r²SCAN relaxations in our DFT code, 110 runs (108 atoms): 13 to 1,311 s each on 16 vCPUs (AMD EPYC).", "a batch of HSE06 relaxations in our DFT code, 40 runs (108 atoms): 52 to 1,614 s each on 16 vCPUs (AMD EPYC).", "a batch of HSE06 single points in our DFT code, 6 runs (108 atoms): 191 to 358 s each on 16 vCPUs (AMD EPYC)."]}